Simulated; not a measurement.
{"formula": "HfGeTe", "space_group": "P4/nmm", "property": "phonon-limited electrical resistivity", "method": {"name": "Harmonic phonons and their coupling to the electrons by linear response in r²SCAN, without spin–orbit coupling, and then the Boltzmann equation, whose result our own script scales to the converged plasma energy", "program": "dft", "known_error": "In our tests it gave 0.35 to 1.6 times the measured resistivities of 37 compounds, and typically 0.85 times."}, "notes": ["The mesh of phonons stands for a supercell 11 Å wide. The electrons' smearing of 0.4 eV, with which the phonons were calculated, can hide a weak charge-density wave. For the sums over the Fermi surface, the phonons and their coupling were interpolated onto a much denser mesh.", "The resistivity that is given without an axis is the inverse of the conductivity's mean over directions, the mean free path is a mean too, and the plasma energy a root mean square.", "In our tests on 20 superconductors, λ in r²SCAN was typically 1.5 times the value inferred from experiment."], "caution": "Some of these results are doubtful; see the notes after them.", "structure": {"origin_choice": 2, "cell": {"a": 3.731, "c": 10.238}, "sites": [["Hf", "2c", 0.25, 0.25, 0.2075], ["Ge", "2a", 0.75, 0.25, 0], ["Te", "2c", 0.25, 0.25, 0.6617]], "relaxed_in": "r²SCAN", "starting_structure": "a measured one from the Crystallography Open Database"}, "values": {"resistivity_300K_microohm_cm": 16, "resistivity_by_axis_300K_microohm_cm": {"a": 11, "c": 190}, "resistivity_rise_300K_percent_per_K": 0.37, "resistivity_77K_microohm_cm": 2.4, "resistivity_of_8nm_wire_along_best_of_three_axes_300K_microohm_cm": 34, "current_weighted_mean_free_path_300K_nm": 18, "drude_lifetime_300K_fs": 22, "electronic_thermal_conductivity_by_wiedemann_franz_300K_W_per_m_K": 45, "plasma_energy_eV": 3.7, "plasma_energy_by_axis_eV": {"a": 4.4, "c": 1.0}, "root_mean_square_fermi_speed_1e6_m_per_s": 0.79, "states_of_both_spins_at_fermi_level_per_eV_per_atom": 0.2, "electron_phonon_coupling_lambda": 0.18, "transport_electron_phonon_coupling": 0.2, "phonon_energy_below_which_half_of_the_transport_coupling_lies_meV": 19, "phonon_energy_below_which_half_of_the_resistivity_at_77K_lies_meV": 16}, "ground_state": {"method": "r²SCAN", "program": "dft", "energy_above_hull_meV_per_atom": 0, "magnetic_order": "none"}, "notes_on_the_results": {"notes": ["In μΩ cm, the resistivity is 1207 times the transport coupling, λ_tr, over the square of the plasma energy in eV, times 0.95 for how fully 300 K excites the phonons, and times 0.96 for the rest: the current favours the states that scatter least, and the bands change within kT of the Fermi level. The rise with temperature and the value at 77 K are by Ziman's formula, which at 77 K lay 10 to 80% above the full Boltzmann equation in our tests.", "The wire is a square one along a, the best of three directions at right angles, whose walls scatter every electron diffusely. Wires in other directions may differ: in our two tests on cubic metals, they gave up to 7% more in NiAl, and about twice as much in ReO₃.", "The mean free path isn't scaled to the converged plasma energy, and its convergence with the mesh for the Fermi surface wasn't checked. With an eighth of the points on the mesh for the Fermi surface, the resistivity comes out 2% lower, and changes by up to 3% along single directions, and the wire's differs by 1%. The full mesh's density of states is within 3% of the converged one. The phonons' own mesh wasn't refined. At q = (0.5, 0, 0), q = (0.5, 0, 0.5), q = (0.5, 0.5, 0) and q = (0.5, 0.5, 0.5) in the reciprocal axes of the cell that is given, where a distortion would double the primitive cell, the phonons are merely interpolated, so an instability there could be missed.", "The remaining notes are on the crystal's structure and ground state.", "The crystal's relaxation moved far from the starting structure.", "Its volume ends 12% larger and its cell's c ends 20% longer than in the measured structure from which it began, which is beyond the usual error."]}, "run_times": {"this_property": ["r²SCAN single point (6 atoms, 72 k-points): 7 s on 4 vCPUs (Intel Xeon).", "r²SCAN relaxation (6 atoms, 256 k-points, 5 steps): 21 s on 4 vCPUs (Intel Xeon).", "r²SCAN relaxation (6 atoms, 588 k-points, 6 steps): 7 s on 16 vCPUs (AMD EPYC).", "r²SCAN DFPT electron–phonon coupling with its ground state, Boltzmann resistivity and Eliashberg equations (6 atoms, 486 k-points, 18-point q-mesh, 9,216-point fine k- and q-mesh): 15 min on 60 vCPUs (Intel Xeon).", "Together these used 15 vCPU-hours."]}}